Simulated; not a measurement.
{"formula": "Sr2Cu3AgAs4", "space_group": "P-4m2", "property": "relaxed structure and formation energy", "method": {"name": "r²SCAN", "program": "dft", "known_error": "On compounds other than oxides and halides in our tests, it missed measured formation enthalpies by 0.06 eV per atom and volumes by 1.6% on average. Its competing phases and elements may have used any of our builds. Put on one zero, their energies agreed within 0.13 meV per atom in nine of ten, but about one magnetic run in fifty ended in another state."}, "notes": ["A learned potential took the relaxation's first steps, and DFT finished it. No distortion of lower symmetry was looked for, except any that an order of spins or orbitals brings, so the crystal may be unstable against one.", "The hull is built from a list of measured and predicted phases of these elements, in the same method. Most of those were relaxed by a learned potential and then loosely by DFT, which in a few left the potential's cell as it was.", "In our tests the cohesive energies of 22 transition metals missed by 0.4 eV per atom on average, and a compound carries its elements' errors in proportion.", "The states at the Fermi level are averaged over about 0.1 eV.", "A label such as Cu1 counts that element's sites, in the structure's order.", "The formation energy is relative to fcc Sr (ferromagnetic in r²SCAN, unlike the real metal; the moments lower that metal by about 8 meV per Sr atom), fcc Cu, fcc Ag and black As (not its usual form).", "Our list of phases has no other structure of this formula, so none was compared."], "structure": {"cell": {"a": 4.36, "c": 10.239}, "sites": [["Sr", "2g", 0, 0.5, 0.2518], ["Cu", "1a", 0, 0, 0], ["Cu", "2g", 0, 0.5, 0.6194], ["Ag", "1b", 0.5, 0.5, 0], ["As", "1c", 0.5, 0.5, 0.5], ["As", "1d", 0, 0, 0.5], ["As", "2g", 0, 0.5, 0.8567]], "relaxed_in": "r²SCAN", "before_relaxation": {"source": "a calculated one from the Alexandria database", "space_group": "P-4m2", "cell": {"a": 4.413, "c": 10.28}, "sites": [["Sr", "2g", 0, 0.5, 0.2531], ["Cu", "1a", 0, 0, 0], ["Cu", "2g", 0, 0.5, 0.6197], ["Ag", "1b", 0.5, 0.5, 0], ["As", "1c", 0.5, 0.5, 0.5], ["As", "1d", 0, 0, 0.5], ["As", "2g", 0, 0.5, 0.8578]]}}, "values": {"formation_energy_eV_per_atom": -0.583, "energy_above_hull_meV_per_atom": 16, "cohesive_energy_eV_per_atom": 3.55, "band_gap_eV": 0.0, "states_at_fermi_level_per_eV_per_atom": 0.37, "unenhanced_sommerfeld_coefficient_mJ_per_K2_per_mol_of_atoms": 0.87, "density_g_per_cm3": 6.6, "volume_Å3_per_atom": 19.46, "magnetic_order": "none", "dimensions_of_bonding": 3, "is_polar": false, "nearest_neighbours_Å": {"Cu–As": 2.43, "Ag–As": 2.63, "Sr–As": 3.28}, "neighbours": {"Sr": "8 As (4 at 3.28 and 4 at 3.35 Å), 6 Cu (4 at 3.35 and 2 at 3.38 Å) and 2 Ag at 3.38 Å", "Cu1": "4 As at 2.63 Å, 4 Ag at 3.08 Å and 4 Sr at 3.38 Å [CuAs₄ tetrahedron]", "Cu2": "5 As (1 at 2.43 and 4 at 2.50 Å) [distorted CuAs₅ square pyramid]", "Ag": "4 As at 2.63 Å, 4 Cu at 3.08 Å and 4 Sr at 3.38 Å [AgAs₄ tetrahedron]", "As1 and As2": "4 Cu at 2.50 Å and 4 Sr at 3.35 Å", "As3": "3 Cu (1 at 2.43 and 2 at 2.63 Å), 2 Ag at 2.63 Å and 4 Sr at 3.28 Å"}, "shortest_distances_of_other_pairs_Å": {"Cu–Cu": 3.93}, "lowest_mixture_of_other_formulas": [{"formula": "SrCu2As2", "space_group": "P4/nmm", "share_of_atoms": 0.75, "formation_energy_eV_per_atom": -0.609, "structure_is_by_analogy": true}, {"formula": "SrAs3", "space_group": "C2/m", "share_of_atoms": 0.1, "formation_energy_eV_per_atom": -0.731, "structure_is_from": "the Materials Project"}, {"formula": "SrAgAs", "space_group": "P6_3/mmc", "share_of_atoms": 0.075, "formation_energy_eV_per_atom": -0.923, "structure_is_from": "the Materials Project"}, {"formula": "Ag", "share_of_atoms": 0.075}], "energy_above_that_mixture_meV_per_atom": 16}, "notes_on_the_results": {"notes": ["Through its 8 As, Sr shares faces with 4 Sr and 5 Cu, edges with 4 Sr, 2 Cu and 2 Ag, and corners with 4 Sr, 8 Cu and 4 Ag. Through its 4 As, Cu1 shares edges with 4 Sr and 4 Ag, and corners with 8 Sr and 8 Cu (Cu–As–Cu 112 to 124°). Through its 5 As, Cu2 shares faces with 5 Sr, edges with 4 Cu, and corners with 4 Sr, 6 Cu (Cu–As–Cu 121 to 124°) and 2 Ag. Through its 4 As, Ag shares edges with 4 Sr and 4 Cu, and corners with 8 Sr, 4 Cu and 4 Ag (Ag–As–Ag 112°).", "No lower state came from starting with parallel or opposed spins."]}, "run_times": {"relaxation_and_ground_state": ["The learned potential PET-MAD, first guess at the structure, which DFT may not use (10 atoms): 17 s on 4 vCPUs (AMD EPYC).", "r²SCAN single point, 9 runs (10 atoms): from 13 s (196 k-points, light settings) to 38 s (192 k-points, spin-polarised, light settings) on 4 vCPUs (AMD EPYC), summing to 4.2 min.", "r²SCAN single point, 3 runs (20 atoms, spin-polarised, light settings): from 19 s (98 k-points) to 30 s (96 k-points) on 16 vCPUs (AMD EPYC), summing to 68 s.", "r²SCAN relaxation (10 atoms, 196 k-points, 5 steps): 36 s on 4 vCPUs (AMD EPYC).", "r²SCAN single point with band energies (10 atoms, 256 k-points, bands at 115 k-points): 20 s on 16 vCPUs (Intel Xeon).", "Together these used 44 vCPU-minutes."]}}